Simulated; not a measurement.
{"formula": "Ba4TiN4", "space_group": "P-1", "property": "point defect", "of": {"defect": "O on N's site", "site": ["N", "2i", 0.4591, 0.1807, 0.1267]}, "method": {"name": "HSE06 supercell at one k-point, with the atoms held where r²SCAN left them after a search in PBEsol, and corrected for its size", "program": "VASP 6.6.1, with our DFT code for the band gap and the permittivities, and pydefect 0.10.1 for the correction"}, "notes": ["Only the nearest neighbours are listed, so longer bonds may be left out.", "The remaining notes are on the crystal's structure and ground state.", "The gap in r²SCAN is typically 20 to 30% too narrow, by our tests."], "caution": "Some of these results are doubtful; see the notes after them.", "values": {"host_band_gap_eV": 1.67, "stable_charges": [1, 0], "transition_levels": [{"charges": "+1/0", "above_valence_band_eV": 1.25, "below_conduction_band_eV": 0.42}]}, "structure": {"cell": {"a": 6.716, "b": 6.79, "c": 9.646, "alpha": 72.2, "beta": 79.42, "gamma": 66}, "sites": [["Ba", "2i", 0.2114, 0.005, 0.0617], ["Ba", "2i", 0.2471, 0.7304, 0.4604], ["Ba", "2i", 0.2697, 0.0766, 0.6542], ["Ba", "2i", 0.2914, 0.5245, 0.8797], ["Ti", "2i", 0.2312, 0.3381, 0.2562], ["N", "2i", 0.035, 0.1746, 0.3177], ["N", "2i", 0.0755, 0.6388, 0.1373], ["N", "2i", 0.4004, 0.3141, 0.4113], ["N", "2i", 0.4591, 0.1807, 0.1267]], "relaxed_in": "r²SCAN", "starting_structure": "a calculated one from the Materials Project"}, "ground_state": {"method": "r²SCAN", "program": "our DFT code", "energy_above_hull_meV_per_atom": 44, "magnetic_order": "none"}, "notes_on_the_results": {"notes": ["Charges from +1 to −1 were calculated, in a supercell of 54 atoms whose images lie 10.7 Å apart. There, at one mean-value k-point, away from Γ, VASP relaxed eleven defect structures with PBEsol, and then, with r²SCAN, the best at each charge that the defect held. A relaxation stops, often at its first step in the second functional, once it is predicted to gain under 4 meV more in the first or 8 meV in the second, and that gain is counted. One that runs out of steps may have up to 50 meV left. The size correction (after Kumagai and Oba) uses a static permittivity of 21 to 31 by axis. Of three sites it is on the one that is lowest at a charge of +1, by 0.01 and 0.03 eV in PBEsol. Its other charges were started only there, and on another site its levels may differ. Of the four sites that N has, only three were calculated.", "VASP then ran HSE06 on two of the defect's structures and on the perfect cell, with the atoms held. Those are the states that were stable in r²SCAN or might become so, and the hybrid hasn't tested any other charge. The valence-band top is the perfect cell's highest level, moved by r²SCAN's step from its k-point to the true top, and the gap of 1.7 eV is HSE06's by our DFT code.", "As the Fermi level rises through the gap, the defect's charge goes from +1 to 0. (+1/0) lies 1.25 eV above the valence-band top and 0.42 eV below the conduction-band bottom. No negative state was found to be stable in the gap.", "Counting from the valence-band top, the study from r²SCAN's energies, in the same gap, has (+1/0) at 1.25 eV.", "At a charge of +1, it has 1 Ti at 1.97 Å and 4 Ba at 2.70 to 2.79 Å, where N had 1 Ti at 1.96 Å and 4 Ba at 2.65 to 2.80 Å. At a charge of 0, with one unpaired electron and 54% of the atoms' spin on three Ba, it has 1 Ti at 1.94 Å and 4 Ba at 2.67 to 2.84 Å, where N had 1 Ti at 1.96 Å and 4 Ba at 2.65 to 2.80 Å, and lies 0.3 Å off the site.", "At a charge of −1 the extra electrons spread widely from each of the search's usual starting structures that settled in PBEsol, whose conduction band lies too low. So three distorted starting structures were relaxed again at a k-point where that band lies 0.08 eV higher. None gave a settled structure with those electrons localised in the gap. A DX centre isn't ruled out."], "on_the_method": {"known_error": "Twenty donors' levels were 0.13 eV from measured ones on average, but the eight deeper than 0.1 eV were 0.3 off and the worst 1.2."}}, "run_times": {"this_property": ["Our DFT code, r²SCAN single point (18 atoms, 24 k-points): 18 s on 4 vCPUs (Intel Xeon).", "Our DFT code, HSE06 single point with band energies (18 atoms, 48 k-points, bands at 1 k-point): 2.6 min on 32 vCPUs (Intel Xeon).", "Our DFT code, r²SCAN single point with band energies (18 atoms, 60 k-points, bands at 4 k-points): 10 s on 16 vCPUs (Intel Xeon).", "Our DFT code, r²SCAN DFPT Γ-point phonons, permittivity and Born charges with their ground state (18 atoms, 75 k-points, further k-points of its own for the field's response): 91 s on 16 vCPUs (AMD EPYC).", "pydefect, finite-size charge corrections, 11 runs: 3 to 6 s each on 4 vCPUs, summing to 38 s.", "Its runs, timed or not, include those on the perfect crystal, and the semilocal search for the defect's structures."]}}